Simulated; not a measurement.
{"film": "amorphous In–Ga oxide (In:Ga = 1:2)", "defect": "one added H", "method": "Plane-wave PAW DFT in VASP 6.6.1, with the potentials In_d, Ga_d_GW, Zn, O and H, at 450 eV, in a periodic amorphous cell of about 72 metal atoms, made self-consistent at the one k-point (¼, ¼, ¼). Each run begins with a rough one in PBEsol, which in a charged cell gives a BRMIX warning, as it starts from neutral atoms. Every run is a single point at a structure that r²SCAN relaxed in our DFT code, in a cell that a learned potential had quenched. A defect's structure is a minimum from a search about one site. It needn't be the lowest there, nor its charge the stable one. The cell has one defect for about 100 O, and a uniform background cancels any charge. Its O are matched to the perfect film's by the least movement, which also names any vacant site, and a distance from the defect is from the nearest of that site and its H. r²SCAN and LAK are meta-GGAs, and HSE06 is a screened hybrid. A shift is a core electron's binding energy, as XPS sees it, less its element's mean in the perfect cell. An initial-state shift has no hole, and is that of the depth of r²SCAN's 1s level, for the metals too. A shift with the hole comes from the cost in total energy of taking an electron from one atom's O 1s, In 3d, Ga 2p or Zn 2p shell and out of the cell, while the valence electrons relax, without spin, and the atoms and the other core electrons are held. That cost less the 1s level's depth is set against its mean over eight O, or two atoms of that metal, drawn at random from the perfect cell, and the difference is added to the initial-state shift. A defect's cell is aligned with the perfect one on the levels of the half of the atoms that lie furthest from the defect. The atoms described are any hydroxyl's O, the nearest metal to any H on metal and, where electrons are trapped, the nearby metal or pair of metals whose spheres gain most s electrons in r²SCAN. Beside an H, those must also match the metals that hold the electrons in our DFT code. If that leaves no O or no metal, the most changed one is added, which is that within 4 Å whose 1s level the defect moves most, up or down. In, Ga and Zn count as bonded to O within 2.65, 2.35 and 2.5 Å, and to H within 2.45, 2.2 and 2.25, and H to O within 1.3.", "film's_making": "The film is modelled by 8 cubic, periodic and stoichiometric cells of 180 atoms, with no surface and no hydrogen of their own. A learned potential cooled each from a melt, at 10 K/ps from 1,900 to 700 K, at no pressure. r²SCAN relaxed the cells to zero pressure, though a cube keeps a shear stress of about 1 GPa, and aged them: it put a vacancy (neutral, and +2) or a proton at each O, or a hydride beside each metal atom, relaxed, undid that and relaxed again, and kept any form that was over 0.04 eV lower with no O–O or metal–metal bond. A wider search can still find lower ones. A sputtered or ALD film isn't made so, and its structure may differ.", "known_errors": "An initial-state shift can have the wrong sign beside a defect: in our first 450 or so defects, r²SCAN's hole added 0.4 to 1.0 eV at a hydroxyl, and took 0.3 to 1.0 eV from a metal with trapped electrons, 0.2 ± 0.1 from a hydride's metal and 0.1 ± 0.2 from an O beside a vacancy. Beside a charged defect that was alone, with no free carriers, the shifts would be roughly 0.2 eV higher for each positive charge and lower for each negative one, which can be 100% of them, and that isn't added. The few drawn atoms leave the zero of the shifts with a hole unsure by about 0.04 eV, or 8% of a shift of 0.5 eV. In five defects' cells, a cutoff of 600 eV or four k-points moved r²SCAN's shifts by at most 0.01 eV, or 2% of their mean size. Between gases, such shifts were within about 5% of those of PySCF with all electrons, though each metal had only two or three gases. No larger cell was tried, and no second code has repeated a film.", "lab_check": "Against hydroxyls' measured O 1s shifts in eight crystalline hydroxides and oxyhydroxides, r²SCAN's were 14% (0.16 eV) off on average, mostly too small, which passes our bar of 25%. LAK's and HSE06's were 12% off. In amorphous InGaZnO₄, ZnGa₂O₄ and ZnAl₂O₄, seven separations of O 1s from a metal's line, less the same in that metal's own oxide, were 92% (0.23 eV) off in r²SCAN, which misses that bar, though the sources themselves scatter by 0.1 to 0.3 eV. The shifts of metal–metal bonds in GaSe and InSe had the right sign and were 33% too small, but are too few for a test. No shift at a vacancy or a hydride was checked.", "series": "XPS shifts: added H atoms in amorphous In–Ga oxide (In:Ga = 1:2)", "cell": {"name": "cell 1, site 140", "atoms_with_no_defect": "In24 Ga48 O108", "side_Å": 13.02, "film's_density_g/cm³": 5.82}, "charge": "−1", "hydrogen_is": "H on metal", "atoms_within_4_Å_of_the_defect_or_described_below,_by_their_numbers_in_this_cell,_xyz_in_Å": "H 180: 0.00 0.00 0.00; In 5: 1.10 -1.46 0.40; In 22: -1.80 0.48 -0.30; O 151: 1.30 -1.03 -1.83; O 133: 1.58 0.09 1.90; O 125: -1.05 2.37 0.07; O 172: -0.77 1.19 -2.23; Ga 71: 0.44 2.36 -1.20; Ga 47: -0.26 -0.47 -2.70; O 140: -0.80 -2.62 0.35; O 130: -2.41 -0.58 1.33; O 111: -1.65 -1.41 -1.87; O 74: 1.64 2.81 0.16; Ga 68: 2.20 1.80 1.60; O 82: 2.02 1.58 -2.21; O 98: 1.25 -2.52 2.44; Ga 56: 2.95 -0.05 -2.30; Ga 55: -0.94 -3.38 -1.33; O 144: 3.65 -0.69 -0.64; Ga 24: -2.66 -2.47 1.26; Ga 65: 1.51 -0.96 3.48; O 138: 2.22 -3.27 -0.12; O 178: -3.66 0.60 -1.37", "about_this_form": ["This form came from a search for H on metal, which usually isn't the lowest at this charge: in r²SCAN a hydroxyl beside a metal–metal bond is often lower."], "atoms": [{"line": "O 1s of atom 172", "is": "the most changed O within 4 Å", "neighbours_(and_how_many_O_each_metal_has)": "Ga at 1.80 Å (4 O), Ga at 1.97 Å (5 O), In at 2.16 Å (6 O), In at 2.30 Å (5 O)", "from_the_defect_Å": 2.64, "in_the_perfect_film": "Ga at 1.94 Å (5 O), Ga at 1.95 Å (5 O), In at 2.14 Å (6 O), In at 2.21 Å (5 O)", "moved_from_there_Å": 0.15, "initial-state_shift_in_r²SCAN_eV": 0.42, "of_which_the_change_from_the_perfect_film_eV": 0.53, "shift_with_the_hole_eV": {"r²SCAN": 0.5, "LAK": 0.48, "HSE06": 0.5}}, {"line": "In 3d of atom 5", "is": "the nearest metal to an H on metal", "neighbours": "O at 2.19, 2.21, 2.23, 2.28 and 2.30 Å; H at 1.87 Å; nearest metal Ga at 3.14 Å", "from_the_defect_Å": 1.87, "in_the_perfect_film": "O at 2.06, 2.15, 2.16, 2.21 and 2.23 Å; nearest metal Ga at 3.06 Å", "moved_from_there_Å": 0.22, "initial-state_shift_in_r²SCAN_eV": 0.47, "of_which_the_change_from_the_perfect_film_eV": 0.21, "shift_with_the_hole_eV": {"r²SCAN": 0.29, "LAK": 0.31, "HSE06": 0.29}}], "other_atoms_within_4_Å": {"columns": "the atom (and its neighbours), its distance from the defect in Å, its initial-state shift in r²SCAN, and the change in that from the perfect film, in eV", "rows": ["In 22 (5 O and 1 H, was 5 O) 1.88 -0.04 0.02", "O 151 (InGa3, was InGa2) 2.47 -0.11 0.14", "O 133 (InGa2) 2.47 0.13 -0.29", "O 125 (In2Ga) 2.60 -0.47 -0.11", "Ga 71 (5 O) 2.69 0.05 0.22", "Ga 47 (4 O, was 5 O) 2.75 0.11 0.58", "O 140 (In2Ga2) 2.76 0.00 -0.14", "O 130 (InGa2) 2.82 -0.51 -0.10", "O 111 (InGa3) 2.87 0.45 0.27", "O 74 (Ga3) 3.26 -0.07 -0.05", "Ga 68 (4 O) 3.26 0.27 -0.10", "O 82 (Ga3) 3.39 -0.07 0.18", "O 98 (In2Ga2) 3.72 -0.07 -0.23", "Ga 56 (5 O) 3.74 -0.03 -0.05", "Ga 55 (5 O) 3.75 0.17 0.05", "O 144 (Ga3) 3.77 0.71 0.14", "Ga 24 (5 O) 3.84 -0.31 -0.07", "Ga 65 (4 O) 3.91 0.11 -0.15", "O 138 (InGa2) 3.95 -0.07 -0.04", "O 178 (InGa2) 3.96 0.28 0.09"]}, "initial-state_shifts_in_r²SCAN_of_the_cell's_108_O": {"mean_change_from_the_perfect_film_of_the_13_within_4_Å_eV": 0.03, "greatest_eV": {"here": 0.71, "at_the_same_sites_in_the_perfect_film": 0.63}, "number_over_+0.8_eV": {"here": 0, "at_the_same_sites_in_the_perfect_film": 0}}, "rough_addition_to_the_shifts_beside_the_defect_if_it_were_alone,_with_no_background_or_free_carriers,_as_a_point_charge_in_the_film's_calculated_static_permittivity_eV": -0.2, "mean_seconds_for_one_hole_on_16_vCPUs,_with_the_last_two_starting_from_r²SCAN's_orbitals": {"the start in PBEsol": 232, "r²SCAN": 388, "LAK": 517, "HSE06": 2207}, "run_times": ["r²SCAN ground state, with core levels and field gradients, in VASP, 2 runs (180 to 181 atoms): 533 to 542 s each on 16 vCPUs (AMD EPYC, Intel Xeon).", "single points with a core hole in r²SCAN, then LAK, then HSE06, in VASP, 2 runs (181 atoms): 2,696 to 3,996 s each on 16 vCPUs (AMD EPYC, Intel Xeon).", "LAK ground state, with core levels and field gradients, in VASP (181 atoms): 865 s on 16 vCPUs (AMD EPYC).", "HSE06 ground state, with core levels and field gradients, in VASP (181 atoms): 2,679 s on 16 vCPUs (Intel Xeon)."]}